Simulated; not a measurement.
{"formula": "TiV4Ru5", "space_group": "P4/mmm", "property": "magnetocrystalline anisotropy and orbital moments", "method": {"name": "r²SCAN with spin–orbit coupling, in the projected form, by second variation, summed by tetrahedra", "program": "dft", "known_error": "On 20 ferromagnetic metals in our tests, given their measured structures and orders, it had the measured easy direction for 16 and the anisotropy constant within a factor of two for 10, but another order can reverse its sign. r²SCAN has no unique form for spins that can tilt. On 60 random magnets with small cells, in the DFT code but with smearing, older PAW data and coarser k-meshes, the spin–orbit part in its multicollinear form, which we trust less, differed from the projected form's by a median of 21%, and had the other sign for 6. In the projected form, second variation came within 10% of self-consistent runs for 56 of the 58 of those that had both."}, "notes": ["The anisotropy is for 0 K, and includes the dipolar energy. We haven't tested the orbital moments against measurements.", "An element's sites are numbered as they come in the structure.", "The remaining notes are on the crystal's structure and ground state.", "r²SCAN can give a metal moments that are too large, or that the real one lacks, and can choose the wrong order."], "caution": "Some of these results are doubtful; see the notes after them.", "values": {"anisotropy_constant_MJ_per_m3": -0.047, "anisotropy_energy_meV_per_magnetic_atom": -0.01, "easy_plane_at_right_angles_to": "c", "direction_is_clear_of_the_k_point_error": false, "spin_magnetisation_T": 0.27, "orbital_moments_μB": {"spins along c": {"Ti": -0.005, "V1": -0.003, "V2": -0.009, "Ru1": 0.015, "Ru2": 0.007, "Ru3": 0.015}, "spins along a": {"Ti": -0.005, "V1": -0.007, "V2": -0.007, "Ru1": 0.016, "Ru2": 0.009, "Ru3": 0.015}}}, "structure": {"cell": {"a": 3.01, "c": 15.045}, "sites": [["Ti", "1a", 0, 0, 0], ["V", "2g", 0, 0, 0.2027], ["V", "2g", 0, 0, 0.4012], ["Ru", "1d", 0.5, 0.5, 0.5], ["Ru", "2h", 0.5, 0.5, 0.1023], ["Ru", "2h", 0.5, 0.5, 0.3018]], "relaxed_in": "r²SCAN", "starting_structure": "a calculated one from the Alexandria database"}, "ground_state": {"method": "r²SCAN", "program": "dft", "energy_above_hull_meV_per_atom": 27, "magnetic_order": "ferromagnetic", "kind_of_order_is_decided_in_this_method": false}, "notes_on_the_results": {"notes": ["Spin–orbit coupling is added to the collinear state by second variation. In r²SCAN the spin moments within atomic spheres are Ti 0.08, V1 0.81, V2 0.97, Ru1 −0.25, Ru2 −0.12, Ru3 −0.18 μB.", "The spins come out lying in the plane at right angles to c. Along c they cost 0.0100 meV per magnetic atom more, so K = −0.047 MJ/m³, to within about 0.045 from the k-points and how they are summed. K is too near its error, so which direction is easier isn't settled.", "In meV per magnetic atom, the energy along a less that along c is made of −0.0001 from spin–orbit coupling in second variation with smearing, −0.0083 from removing the smearing and −0.0017 from the dipolar fields between the atoms (without a sample's shape). Half the change in each element's spin–orbit energy is Ti +0.0000, V −0.0040, Ru +0.0022. That splits what two elements cause together equally between them, and would add up to the first part if second order were exact. Here the shares add up to −0.0019, which is far from it, so they are at best a rough guide to which element causes the anisotropy.", "Orbital moments are means over a site's atoms, projected on orthogonalised (Löwdin) atomic orbitals, in second variation, and positive where parallel to the atom's spin.", "The anisotropy field 2|K|/M would be 0.44 T, but no field, magnetic hardness or energy product is given as a value, since K's sign isn't settled.", "The elements' parts add up to far more than the first part, as second order isn't enough, so second variation may be far off a self-consistent result.", "The dipolar part is summed over the spin density of the run without spin–orbit coupling. It leaves out each atom's field on itself, taking an atom to be all the points that lie nearest to it.", "In its projected form, r²SCAN sees the spin density only along the direction that is being tested, so a tilt of the spins away from that direction has no exchange field.", "By the DFT code's own check, second variation's spin–orbit part may be off even in sign, through terms of higher order in the coupling or too coarse a k-mesh.", "The finest k-mesh has 2,304 points. The directions' energies are summed on it by tetrahedra, which have no smearing but converge more slowly with the k-mesh. The density, the spin and orbital moments and the elements' shares have a Gaussian smearing of 0.1 eV. The PAW data and the cutoff, of 495 eV, are the defaults of the DFT code.", "The remaining notes are on the crystal's structure and ground state.", "The magnetic order is undecided, since the lowest states are too close to rank with confidence."]}, "run_times": {"this_property": ["r²SCAN single point (10 atoms, 288 k-points, spin-polarised): 24 s on 4 vCPUs (Intel Xeon).", "NumPy and SciPy, dipolar sum over the spin density: 6 s on 4 vCPUs (Intel Xeon).", "r²SCAN single point with force-theorem magnetic anisotropy, continued from the converged state (10 atoms, 288 k-points, 2,304-point k-mesh for the non-self-consistent bands, spin-polarised): 3.8 min on 4 vCPUs (Intel Xeon).", "Together these used 17 vCPU-minutes."]}}